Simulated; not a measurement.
{"formula": "Rb2NaScAt6", "space_group": "Fm-3m", "property": "effective masses", "method": {"name": "r²SCAN+rVV10 without spin–orbit coupling or phonons, as the bare bands' conductivity masses, averaged over each edge's carriers at 300 K", "program": "The DFT code and BoltzTraP2 26.3.1", "known_error": "Without spin–orbit coupling, masses in compounds of Tl, Pb, Bi, Po or At can be far off, and in our tests on two lead chalcogenides were about four times the measured ones or more."}, "notes": ["The distance to the next band is the least at one k-point, among the states within 0.1 eV of the edge.", "Spin–orbit coupling on its heavy atoms can change the masses markedly.", "Spin–orbit coupling splits a degenerate valence top, and in our tests on nine cubic crystals made the holes' density-of-states mass 1.8 times lighter.", "The remaining notes are on the crystal's structure and ground state.", "Nearly all the compounds of At from which the hull is built are copies of like elements' compounds, so a missing competing phase is likelier than usual.", "Spin–orbit coupling, left out unless a result names it, is strong in At. In our r²SCAN tests it raised four astatides' formation energies by 0.2 eV per At atom, lowered KAtF₄'s by as much, and narrowed the astatides' gaps by up to 0.9 eV.", "The gap in r²SCAN+rVV10 is typically 20 to 30% too narrow, by our tests.", "With spin–orbit coupling a gap in r²SCAN+rVV10 is usually too narrow, so it needn't be nearer the real one than the gap without."], "caution": "Some of these results are doubtful; see the notes after them.", "values": {"electron_mass_mₑ": 2.6, "electron_density_of_states_mass_mₑ": 8.5, "effective_density_of_conduction_states_at_300_K_per_cm3": 6.3e+20, "conduction_bottom_at": "X", "distance_to_the_next_conduction_band_eV": 0.0, "hole_mass_mₑ": 1.0, "hole_density_of_states_mass_mₑ": 4.2, "effective_density_of_valence_states_at_300_K_per_cm3": 2.2e+20, "valence_top_at": "Γ", "distance_to_the_next_valence_band_eV": 0.0}, "structure": {"cell": {"a": 12.159}, "sites": [["Rb", "8c", 0.25, 0.25, 0.25], ["Na", "4a", 0, 0, 0], ["Sc", "4b", 0.5, 0.5, 0.5], ["At", "24e", 0.257, 0, 0]], "relaxed_in": "r²SCAN+rVV10", "starting_structure": "a guess, made by putting other elements into another crystal's structure, with its cell estimated from like compounds, by learned potentials and a fit to DFT's volumes"}, "ground_state": {"method": "r²SCAN+rVV10", "program": "dft", "energy_above_hull_meV_per_atom": 45, "magnetic_order": "none"}, "notes_on_the_results": {"notes": ["Three bands meet at the valence top, to within 5 meV.", "With spin–orbit coupling the conduction bottom is at Γ, so the electrons' masses may differ from these."]}, "run_times": {"this_property": ["r²SCAN+rVV10 single point with band energies, 2 runs (10 atoms, 3×3×3 k-mesh): 26 s (bands at 1 k-point) and 35 s (bands at 10 k-points) on 4 vCPUs (Intel Xeon).", "r²SCAN+rVV10 single point with band energies, 5 runs (10 atoms, 3×3×3 k-mesh): from 18 s (bands at 40 k-points) to 97 s (bands at 320 k-points) on 16 vCPUs (Intel Xeon), summing to 4.6 min.", "BoltzTraP2, band interpolation and Boltzmann transport (10 atoms, 10 bands, 240 irreducible k-points): 7 s on 4 vCPUs (Intel Xeon).", "Together these used 79 vCPU-minutes."]}}